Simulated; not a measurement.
{"formula": "GeSi", "crystal": "ordered SiGe", "space_group": "F-43m", "property": "how much a point defect lowers the lattice thermal conductivity", "of": {"defect": "H between the atoms", "charge": 1, "unpaired_electrons": 0, "masses_amu": {"H": 1.0}, "1e20_per_cm3_as_percent_of_the_atoms": 0.21}, "series": ["Defects between the atoms in ordered SiGe, at a charge of +1, as scatterers of heat", "H between the atoms in ordered SiGe, at each charge, as a scatterer of heat", "H between the atoms in different crystals, at a charge of +1, as a scatterer of heat"], "method": {"programs": "VASP 6.6.1 for the forces, phono3py 4.13 for three-phonon scattering and the Boltzmann equation, FourPhonon 1.3 for four-phonon scattering, and our own scripts for the sum over the three lowest branches, isotope scattering (by Tamura's formula), relaxations, force constants and T-matrix", "steps": ["The defect's spin and starting structure were taken from a separate search of ours in VASP, among several structures. By that search's energies in r²SCAN, set against HSE06's band edges, this is its stable charge for Fermi levels from 0 to 0.49 eV above the valence-band top, in a gap of 1.09 eV.", "It was relaxed in r²SCAN in supercells of 64 and 216 sites, and from r²SCAN's structure in HSE06 and in PBEsol in 64, each at that method's own lattice constants, in a uniform background charge. Since one k-point can distort a defect in the small supercell, r²SCAN relaxed it there with 4 symmetric ones, and the force that one alone then leaves was taken out of the other two methods' relaxations. Its distances and stretching constants are given for the large supercell in r²SCAN, and for the small one in the other two.", "In each of those, force constants were calculated for the guest and its first neighbours, and for any far-moved or spin-bearing atoms and their neighbours, by moves of ±0.02 Å, with symmetry used for equivalent atoms. In r²SCAN's small supercell that was done for the nearest 19 atoms, out to about the second neighbours, and every method takes the outer ones' part from there. HSE06 and PBEsol take the change from the small supercell to the large one from r²SCAN. Further out, to about 11 Å, the change in the force constants comes from the defect's strain and the pure crystal's third-order constants.", "Each phonon's rate of scattering is the T-matrix's, which holds to all orders for one defect in an endless crystal (after Mingo and others, 2010). It's averaged over the defect's orientations, multiplied by the concentration, and added to the phonon's other rates. A rate that is given for a frequency is a weighted mean over the phonons within about 12% of it, each scaled to it as the fourth power (or within about 20% and as the square, for the pure crystal's). So near a sharp resonance it can be far from the rate at that very frequency. Mass and bonds interfere, so their separate parts don't add up to the whole. A resonance here is a frequency at which one scattering channel's phase shift rises through an odd multiple of π/2, where that channel scatters as strongly as it can. It may be sharp or very broad, and is counted only if the shift goes on by at least 0.1π before it falls back. The shifts are found with the crystal's spectrum smoothed over about 0.2% of its highest frequency, so a resonance that needs a sharper feature of that spectrum, such as a flat band's edge, isn't counted. In 200 tests on coarser grids of frequencies and wavevectors, 96% gave the same result within 3%. In the others the lowest resonance moved by up to 60%, or was found on only one grid.", "The pure crystal was relaxed in each method, at 0 K and with no thermal expansion. HSE06's was relaxed in r²SCAN with the hybrid's change in the forces and stress added, as found in a supercell of 64 atoms.", "Its harmonic force constants come from moving each atom by ±0.02 Å, in r²SCAN in a supercell of 216 atoms. HSE06's and PBEsol's are those, plus the method's own difference from r²SCAN in 64 atoms. Each supercell has one k-point, away from Γ, and a cutoff of 420 eV. The host's Ge has its d shell in the PAW core. The dipoles' long-range part has VASP's Born charges in PBEsol, and the electronic permittivity in r²SCAN from our DFT code.", "Its third- and fourth-order constants were fitted to the forces in small, randomly shaken supercells, in r²SCAN and in PBEsol. HSE06 has no fit of its own. It takes r²SCAN's, with the third order multiplied by 1.01, the ratio of the two methods' cubic forces in one shaken supercell.", "The conductivity is the lattice's alone, with three-phonon, four-phonon and natural isotope scattering, and is a mean over directions unless one is named. Relaxation times were summed over a mesh of 29,791 wavevectors, except in the three lowest branches, which our own script summed over 6,000 distinct ones that crowd towards Γ. There the three- and four-phonon rates are interpolated, with the three-phonon ones near Γ calculated on meshes two and four times as fine. For longer waves than were calculated, both are taken to fall as the square of the frequency. What the full solution of the Boltzmann equation adds to the relaxation times' result was taken from a mesh of 9,261 wavevectors, and the tunnelling between branches was added."], "known_error": "This method missed our pass mark against measurements at 300 K. For 11 impurities that give few free carriers, r²SCAN's added thermal resistivity is typically off by a factor of 1.6, either way, where the mark was 1.5. The worst three are off by 2.5 to 3, and the conductivity itself typically by 22%. Of 21 pairs of their samples that differ clearly, 15 are in the right order. A twelfth impurity gave no result. No interstitial is in that check. It's much worse for dopants that give free carriers. For five in Si, 3C-SiC and GaN, the measured added resistivity is typically four times r²SCAN's, and can be far more, probably because the carriers' own scattering is left out. So these values aren't those of a crystal with that many free carriers. The change in the force constants is cut off beyond the nearest atoms, in every method alike. Against r²SCAN's own forces for a frozen sound wave, on ten dopants, that put the bonds' part of the scattering off by about 10% in the middle of the acoustic band, and by a typical factor of 1.5 (2.7 at worst) at the lowest frequencies tested, either way. Against published calculations of 12 defects, r²SCAN's added resistivity is within 40% for nine. For three shallow dopants it's about two to four times smaller than theirs, which we haven't explained."}, "results": {"r²SCAN": {"mean_conductivity_at_300_K_without_free_carriers_W_per_m_K": {"pure": 128, "1e17 per cm³": 128, "1e18 per cm³": 127, "1e19 per cm³": 119, "1e20 per cm³": 88.2, "1e21 per cm³": 45.4}, "defects_per_cm3_that_lower_it_by": {"a tenth": 1.5e+19, "half": 3.5e+20}, "with_1e20_defects_per_cm3": {"fall_at_300_K_percent": 31, "added_thermal_resistivity_at_300_K_m_K_per_kW": 3.5, "conductivity_at_300_K_with_part_of_the_scattering_W_per_m_K": {"the change of the bonds alone, as if the guest had no mass": 89.3}, "other_conductivities_W_per_m_K": {"at 200 K": {"pure": 194, "with_defects": 130}, "at 400 K": {"pure": 95.0, "with_defects": 68.2}, "at 600 K": {"pure": 61.1, "with_defects": 47.2}, "with boundaries that limit free paths to 20 nm, at 300 K": {"pure": 10.5, "with_defects": 9.13}, "with boundaries that limit free paths to 100 nm, at 300 K": {"pure": 29.5, "with_defects": 22.0}, "with boundaries that limit free paths to 1000 nm, at 300 K": {"pure": 73.1, "with_defects": 47.8}}, "below_which_half_of_the_heat_is_carried_by_relaxation_times_at_300_K": {"frequency_THz": {"pure": 2.1}, "free_path_nm": {"pure": 780}}, "mean_scattering_rates_of_phonons_at_300_K_per_ns": {"0.5 THz": {"by_the_defects": 0.0019, "by_their_bonds_alone": 0.0019, "in_the_pure_crystal": 0.74}, "1 THz": {"by_the_defects": 0.032, "by_their_bonds_alone": 0.032, "in_the_pure_crystal": 1.9}, "1.5 THz": {"by_the_defects": 0.23, "by_their_bonds_alone": 0.22, "in_the_pure_crystal": 2.6}, "2 THz": {"by_the_defects": 4.0, "by_their_bonds_alone": 3.3, "in_the_pure_crystal": 4.0}, "3 THz": {"by_the_defects": 45, "by_their_bonds_alone": 43, "in_the_pure_crystal": 22}, "4 THz": {"by_the_defects": 16, "by_their_bonds_alone": 15, "in_the_pure_crystal": 33}}}, "lowest_resonance": "none up to 4.8 THz, below which over 90% of the pure crystal's heat is carried", "the_guest's_neighbours": [{"to": "1 Si", "distance_Å": 1.56, "stretching_constant_eV_per_Å2": 7.6}, {"to": "1 Ge", "distance_Å": 1.68, "stretching_constant_eV_per_Å2": 4.2}, {"to": "3 Ge", "distance_Å": 3.1, "stretching_constant_eV_per_Å2": 0.5}, {"to": "3 Si", "distance_Å": 3.14, "stretching_constant_eV_per_Å2": 0.5}], "principal_stiffnesses_against_moving_that_atom_alone_eV_per_Å2": {"H": [0.4, 0.4, 15.1]}}, "HSE06": {"mean_conductivity_at_300_K_without_free_carriers_W_per_m_K": {"pure": 133, "1e17 per cm³": 133, "1e18 per cm³": 131, "1e19 per cm³": 120, "1e20 per cm³": 86.3, "1e21 per cm³": 44.6}, "defects_per_cm3_that_lower_it_by": {"a tenth": 1e+19, "half": 2.7e+20}, "with_1e20_defects_per_cm3": {"fall_at_300_K_percent": 35, "added_thermal_resistivity_at_300_K_m_K_per_kW": 4.1, "conductivity_at_300_K_with_part_of_the_scattering_W_per_m_K": {"the change of the bonds alone, as if the guest had no mass": 87.8}, "other_conductivities_W_per_m_K": {"at 200 K": {"pure": 203, "with_defects": 128}, "at 400 K": {"pure": 99.5, "with_defects": 67.1}, "at 600 K": {"pure": 64.4, "with_defects": 47.0}, "with boundaries that limit free paths to 20 nm, at 300 K": {"pure": 10.7, "with_defects": 9.27}, "with boundaries that limit free paths to 100 nm, at 300 K": {"pure": 30.5, "with_defects": 22.1}, "with boundaries that limit free paths to 1000 nm, at 300 K": {"pure": 75.5, "with_defects": 46.3}}, "below_which_half_of_the_heat_is_carried_by_relaxation_times_at_300_K": {"frequency_THz": {"pure": 2.2}, "free_path_nm": {"pure": 810}}, "mean_scattering_rates_of_phonons_at_300_K_per_ns": {"0.5 THz": {"by_the_defects": 0.0019, "by_their_bonds_alone": 0.0019, "in_the_pure_crystal": 0.68}, "1 THz": {"by_the_defects": 0.034, "by_their_bonds_alone": 0.034, "in_the_pure_crystal": 1.9}, "1.5 THz": {"by_the_defects": 0.29, "by_their_bonds_alone": 0.28, "in_the_pure_crystal": 2.6}, "2 THz": {"by_the_defects": 11, "by_their_bonds_alone": 7.7, "in_the_pure_crystal": 3.8}, "3 THz": {"by_the_defects": 48, "by_their_bonds_alone": 47, "in_the_pure_crystal": 22}, "4 THz": {"by_the_defects": 17, "by_their_bonds_alone": 16, "in_the_pure_crystal": 30}}}, "lowest_resonance": {"frequency_THz": 2.3}, "the_guest's_neighbours": [{"to": "1 Si", "distance_Å": 1.56, "stretching_constant_eV_per_Å2": 8.0}, {"to": "1 Ge", "distance_Å": 1.68, "stretching_constant_eV_per_Å2": 4.3}, {"to": "3 Ge", "distance_Å": 3.09, "stretching_constant_eV_per_Å2": 0.5}, {"to": "3 Si", "distance_Å": 3.14, "stretching_constant_eV_per_Å2": 0.5}], "principal_stiffnesses_against_moving_that_atom_alone_eV_per_Å2": {"H": [0.4, 0.4, 15.5]}}, "PBEsol": {"mean_conductivity_at_300_K_without_free_carriers_W_per_m_K": {"pure": 107, "1e17 per cm³": 107, "1e18 per cm³": 105, "1e19 per cm³": 93.7, "1e20 per cm³": 65.8, "1e21 per cm³": 33.7}, "defects_per_cm3_that_lower_it_by": {"a tenth": 6.8e+18, "half": 2.2e+20}, "with_1e20_defects_per_cm3": {"fall_at_300_K_percent": 39, "added_thermal_resistivity_at_300_K_m_K_per_kW": 5.9, "conductivity_at_300_K_with_part_of_the_scattering_W_per_m_K": {"the change of the bonds alone, as if the guest had no mass": 66.7}, "other_conductivities_W_per_m_K": {"at 200 K": {"pure": 168, "with_defects": 97.5}, "at 400 K": {"pure": 77.5, "with_defects": 50.7}, "at 600 K": {"pure": 48.1, "with_defects": 34.9}, "with boundaries that limit free paths to 20 nm, at 300 K": {"pure": 9.7, "with_defects": 8.36}, "with boundaries that limit free paths to 100 nm, at 300 K": {"pure": 26.1, "with_defects": 18.9}, "with boundaries that limit free paths to 1000 nm, at 300 K": {"pure": 61.0, "with_defects": 36.7}}, "below_which_half_of_the_heat_is_carried_by_relaxation_times_at_300_K": {"frequency_THz": {"pure": 1.9}, "free_path_nm": {"pure": 840}}, "mean_scattering_rates_of_phonons_at_300_K_per_ns": {"0.5 THz": {"by_the_defects": 0.0034, "by_their_bonds_alone": 0.0034, "in_the_pure_crystal": 0.9}, "1 THz": {"by_the_defects": 0.074, "by_their_bonds_alone": 0.072, "in_the_pure_crystal": 2.1}, "1.5 THz": {"by_the_defects": 2.3, "by_their_bonds_alone": 1.7, "in_the_pure_crystal": 2.7}, "2 THz": {"by_the_defects": 73, "by_their_bonds_alone": 92, "in_the_pure_crystal": 7.5}, "3 THz": {"by_the_defects": 35, "by_their_bonds_alone": 34, "in_the_pure_crystal": 34}, "4 THz": {"by_the_defects": 18, "by_their_bonds_alone": 17, "in_the_pure_crystal": 35}}}, "lowest_resonance": {"frequency_THz": 1.8}, "the_guest's_neighbours": [{"to": "1 Si", "distance_Å": 1.58, "stretching_constant_eV_per_Å2": 7.4}, {"to": "1 Ge", "distance_Å": 1.7, "stretching_constant_eV_per_Å2": 4.1}, {"to": "3 Ge", "distance_Å": 3.1, "stretching_constant_eV_per_Å2": 0.5}, {"to": "3 Si", "distance_Å": 3.14, "stretching_constant_eV_per_Å2": 0.5}], "principal_stiffnesses_against_moving_that_atom_alone_eV_per_Å2": {"H": [0.2, 0.2, 14.2]}}}, "agreement": "At 300 K, 1e20 of these defects per cm³ lower the mean conductivity by 31% in r²SCAN, 35% in HSE06 and 39% in PBEsol. So the methods roughly agree on the added resistivity, whose largest value is 1.67 times the smallest. The lowest resonance is at 2.3 THz in HSE06 and 1.8 THz in PBEsol, but r²SCAN has none in the range that was searched.", "structure": {"host": {"cell_in_Å": {"r²SCAN": {"a": 5.553}, "HSE06": {"a": 5.546}, "PBEsol": {"a": 5.56}}, "sites_in_r²SCAN": [["Ge", "4a", 0.0, 0.0, 0.0], ["Si", "4c", 0.25, 0.25, 0.25]], "starting_structure": "a calculated one from the Materials Project"}, "the_guest's_place_in_r²SCAN_as_fractions_of_the_cell": [0.127, 0.873, 0.873], "nearby_atoms_in_r²SCAN_in_Å_from_the_guest_with_x_along_a_and_y_in_the_plane_of_a_and_b": [["H", 0.0, 0.0, 0.0], ["Si", 0.9, -0.9, -0.9], ["Ge", -0.97, 0.97, 0.97], ["Ge", 2.13, -2.13, 0.73], ["Ge", -0.73, -2.13, -2.13], ["Ge", 2.13, 0.73, -2.13], ["Si", 0.71, 2.16, 2.16], ["Si", -2.16, -0.71, 2.16], ["Si", -2.16, 2.16, -0.71], ["Si", 3.47, -0.68, 2.09], ["Si", 0.67, -3.47, 2.09], ["Si", 3.47, 2.09, -0.67], ["Si", -2.09, -3.47, -0.67], ["Si", -2.09, -0.68, -3.47], ["Si", 0.67, 2.09, -3.47], ["Ge", 2.07, 3.5, 0.69], ["Ge", -3.49, -2.07, 0.69], ["Ge", -3.49, 0.7, -2.07], ["Ge", -0.69, 3.5, -2.07], ["Ge", 2.07, 0.7, 3.49], ["Ge", -0.69, -2.07, 3.49]]}, "notes": {"on all the methods": ["These values are for this defect alone, spread at random, with no clusters or precipitates. The higher concentrations may be far more than the crystal can dissolve.", "A charged defect comes with free carriers or with other defects that balance its charge, and their own scattering is left out, as is any heat that carriers conduct. For a shallow dopant, the free carriers can scatter more than the dopant does.", "Spin–orbit coupling is left out.", "In r²SCAN, the added resistivity at 1e20 per cm³ changes by 0.91% without the finest mesh of wavevectors, by relaxation times, and by 1.9% if the second neighbours' own force constants come from the strain alone.", "The real material's atoms are disordered, which scatters phonons strongly. This ordered model conducts much better, so a defect lowers its conductivity by a larger share.", "The pure crystal's own force constants and scattering rates were calculated once beforehand, in 105 core-hours, which the runs below leave out.", "VASP prints its BRMIX warning once in a charged cell's first, rough run, since that starts from neutral atoms' density. That one is harmless."], "on r²SCAN": ["The guest is held so loosely that it would move by 0.31 Å (root mean square) along its softest direction at 300 K, against 0.08 Å in the pure crystal. Harmonic force constants describe that poorly, so these values are rough.", "Left free, it lost some of the symmetry of r²SCAN's structure in the small supercell, but gained under 1 meV by that. The single k-point lacks that symmetry too and is the likely cause, so it was relaxed again with the symmetry held, and that is the structure used."], "on HSE06": ["The guest is held so loosely that it would move by 0.36 Å (root mean square) along its softest direction at 300 K, against 0.08 Å in the pure crystal. Harmonic force constants describe that poorly, so these values are rough.", "Left free, it lost some of the symmetry of r²SCAN's structure in the small supercell, but gained only 1 meV by that. The single k-point lacks that symmetry too and is the likely cause, so it was relaxed again with the symmetry held, and that is the structure used."], "on PBEsol": ["The guest is held so loosely that it would move by 0.47 Å (root mean square) along its softest direction at 300 K, against 0.08 Å in the pure crystal. Harmonic force constants describe that poorly, so these values are rough."]}, "run_times": ["r²SCAN relaxation in VASP, 3 runs (65 to 217 atoms): 566 to 1,144 s each on 32 vCPUs (AMD EPYC, Intel Xeon).", "r²SCAN relaxation in VASP (65 atoms): 46 s on 16 vCPUs (AMD EPYC).", "r²SCAN force constants in VASP (65 atoms): 1,604 s on 16 vCPUs (AMD EPYC).", "the change in the force constants, and the supercell's stability, 4 runs: 1 to 2 s each on 4 vCPUs (AMD EPYC, Intel Xeon).", "r²SCAN force constants in VASP, 5 runs (217 atoms): 995 to 1,508 s each on 32 vCPUs (AMD EPYC, Intel Xeon).", "the change in the force constants, matched between the supercells, 3 runs: 1 to 2 s each on 4 vCPUs (Intel Xeon).", "the T-matrix, and the Boltzmann equation in phono3py, 3 runs: 270 to 415 s each on 16 vCPUs (AMD EPYC, Intel Xeon).", "the scattering's phase shifts, for any resonances, 3 runs: 68 to 80 s each on 16 vCPUs (AMD EPYC, Intel Xeon).", "HSE06 relaxation in VASP, 2 runs (65 atoms): 331 to 992 s each on 16 vCPUs (AMD EPYC).", "HSE06 force constants in VASP, 2 runs (65 atoms): 609 to 1,719 s each on 16 vCPUs (AMD EPYC).", "PBEsol relaxation in VASP (65 atoms): 68 s on 16 vCPUs (AMD EPYC).", "PBEsol force constants in VASP (65 atoms): 402 s on 16 vCPUs (AMD EPYC)."]}